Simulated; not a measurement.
{"formula": "NiPt5Ag2", "space_group": "I4/mmm", "property": "optical response and colour of a metal", "method": {"name": "r²SCAN", "program": "dft", "known_error": "In our tests on 21 metals, its reflectance near 633 nm missed the measured one by 4 percentage points in the median, but by 19 to 28 in copper, TiN and AuAl₂, and in an earlier test by 38 in VN."}, "notes": ["The spectrum is that of independent particles, without local fields or spin–orbit coupling. The free electrons' damping isn't calculated, but taken as 0.1 eV. The transitions between bands are smeared by 0.1 eV, and their lifetimes, which would smooth peaks and dips, are left out.", "A reflectance is a flat surface's at normal incidence, and the colour is that of its mirror reflection in daylight. They and ε are means over polarisations. The film is free-standing and has that mean ε, and the sunlight is AM1.5G. The sphere is far smaller than the wavelength, and a value for a range is a mean over photon energy.", "r²SCAN puts the filled d bands of Ag too high, so any transitions from them begin too low, in a true metal by some tenths of an eV. These are the figures of the magnetic order that is given, and can change much with that order. The plasma energy and colour can be far off if the moments are false.", "The lowest plasmon is taken as the first energy at which ε₁ rises through zero with an ε₂ under 2, or under 5 if that zero is sharp.", "The remaining notes are on the crystal's structure and ground state.", "r²SCAN can give a metal moments that are too large, or that the real one lacks, and can choose the wrong order."], "structure": {"cell": {"a": 3.901, "c": 16.03}, "sites": [["Ni", "2a", 0, 0, 0], ["Pt", "2b", 0, 0, 0.5], ["Pt", "8g", 0, 0.5, 0.1164], ["Ag", "4e", 0, 0, 0.2502]], "relaxed_in": "r²SCAN", "starting_structure": "a calculated one from the Alexandria database"}, "values": {"unscreened_plasma_energy_of_free_electrons_eV": 4.82, "least_unscreened_plasma_energy_over_polarisations_eV": 3.54, "polarisation_of_plasmon_and_onset": "across c", "lowest_plasmon_eV": null, "interband_onset_eV": null, "reflectance_percent": {"450 nm": 64, "550 nm": 68, "633 nm": 72, "650 nm": 72}, "permittivity_at_633_nm": {"ε1": -16, "ε2": 24}, "interband_ε2": {"0.5 eV": 119, "0.75 eV": 81, "1 eV": 70, "1.25 eV": 42, "1.5 eV": 33, "2 eV": 22, "3 eV": 11, "5 eV": 4.7}, "plasmonic_quality_−ε1/ε2_at_633_nm": 0.69, "colour_CIELAB": {"L*": 86, "a*": 0, "b*": 4, "C*": 4}, "sunlight_absorbed_by_an_opaque_piece_percent": 28, "daylight_through_a_10_nm_film_percent": 19, "width_of_hyperbolic_range_eV": 0.0, "absorption_of_a_small_sphere_in_water_um2_per_um3": {"400 to 700 nm": 14, "700 to 1350 nm": 2.9}, "mean_interband_ε2_from_800_to_2500_nm": 65}, "ground_state": {"method": "r²SCAN", "program": "dft", "energy_above_hull_meV_per_atom": 57, "magnetic_order": "ferromagnetic"}, "notes_on_the_results": {"notes": ["The free electrons' plasma energy is 4.82 eV (5.3 across c and 3.5 along c). The plasmon is given for light polarised across c, where the crystal conducts best. That polarisation's ε₁ first rises through zero at 6.07 eV, but with an ε₂ of 4.0 that is too damped to count as a plasmon. With such a loss a zero counts only if its width is under a fifth of its energy, and this one's width is more than that energy. That polarisation has no plasmon up to 24 eV.", "For light polarised across c, the ε₂ of the transitions between bands is already over 1 at 0.3 eV, the lowest energy that is looked at, so no onset is given.", "At 633 nm, depending on the polarisation, it reflects 73% across c and 69% along c, a contrast of 5 points by the unrounded values.", "The absorption of a small sphere of it in water has no strong, clear peak between 0.5 and 5 eV, but rises to 106 μm² per μm³ by 5 eV. The sphere's plasmon needs ε₁ near −3.5 and a small ε₂.", "From 6.07 eV to 6.52 eV, ε₁ is negative for one polarisation and positive for another. But to count as hyperbolic it has to be larger in size than ε₂ in both, and no such range is 0.05 eV wide. Within that stretch it comes nearest at 6.34 eV, where ε is 0.21 + 4.2i across c and −0.19 + 3.7i along c."]}, "run_times": {"this_property": ["r²SCAN single point with independent-particle optics (8 atoms, 784 k-points, 392-point k-mesh for the optics, 143 bands, k·p interpolation between the k-points, spin-polarised): 2.8 min on 4 vCPUs (AMD EPYC)."]}}